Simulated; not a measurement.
{"formula": "Cr4GeC2S", "space_group": "P-6m2", "property": "relaxed structure and formation energy", "method": {"name": "r²SCAN", "program": "dft", "known_error": "On magnetic metals in our tests, it missed measured formation enthalpies by 0.08 eV per atom and volumes by 2% on average. Its competing phases and elements may have used any of our builds. Put on one zero, their energies agreed within 0.13 meV per atom in nine of ten, but about one magnetic run in fifty ended in another state."}, "notes": ["A learned potential took the relaxation's first steps, and DFT finished it. No distortion of lower symmetry was looked for, except any that an order of spins or orbitals brings, so the crystal may be unstable against one.", "The hull is built from a list of measured and predicted phases of these elements, in the same method. Most of those were relaxed by a learned potential and then loosely by DFT, which in a few left the potential's cell as it was.", "In our tests the cohesive energies of 22 transition metals missed by 0.4 eV per atom on average, and a compound carries its elements' errors in proportion.", "The states at the Fermi level are averaged over about 0.1 eV.", "A label such as Cr1 counts that element's sites, in the structure's order.", "Our list of phases has no other structure of this formula, so none was compared.", "r²SCAN can give a metal moments that are too large, or that the real one lacks, and can choose the wrong order."], "caution": "Some of these results are doubtful; see the notes after them.", "values": {"formation_energy_eV_per_atom": -0.237, "energy_above_hull_meV_per_atom": 11, "cohesive_energy_eV_per_atom": 4.74, "band_gap_eV": 0.0, "states_at_fermi_level_per_eV_per_atom": 0.32, "unenhanced_sommerfeld_coefficient_mJ_per_K2_per_mol_of_atoms": 0.75, "density_g_per_cm3": 5.91, "volume_Å3_per_atom": 11.82, "magnetic_order": "antiferromagnetic", "kind_of_order_is_decided_in_this_method": false, "net_moment_μB_per_formula_unit": 0.0, "dimensions_of_bonding": 3, "is_polar": false, "nearest_neighbours_Å": {"Cr–C": 2.03, "Cr–S": 2.43, "Cr–Ge": 2.69}, "neighbours": {"Cr1": "3 C at 2.08 Å, 3 S at 2.43 Å and 3 Cr at 2.70 Å [CrC₃S₃ octahedron, angles 79 to 96°]", "Cr2": "3 C at 2.03 Å, 3 Ge at 2.69 Å and 3 Cr at 2.70 Å", "Ge": "6 Cr at 2.69 Å and 6 Ge at 3.11 Å", "C": "6 Cr (3 at 2.03 and 3 at 2.08 Å)", "S": "6 Cr at 2.43 Å"}, "lowest_mixture_of_other_formulas": [{"formula": "Cr3GeC", "space_group": "Cmcm", "share_of_atoms": 0.625, "formation_energy_eV_per_atom": -0.04, "structure_is_from": "the Materials Project"}, {"formula": "Cr5S6", "space_group": "P-31c", "share_of_atoms": 0.229, "formation_energy_eV_per_atom": -0.976, "structure_is_from": "the Materials Project"}, {"formula": "C", "share_of_atoms": 0.111}, {"formula": "Cr3C2", "space_group": "Pnma", "share_of_atoms": 0.035, "formation_energy_eV_per_atom": -0.004, "structure_is_from": "the Materials Project"}], "energy_above_that_mixture_meV_per_atom": 11}, "structure": {"cell": {"a": 3.105, "c": 11.324}, "sites": [["Cr", "2g", 0, 0, 0.3551], ["Cr", "2h", "1/3", "2/3", 0.1767], ["Ge", "1a", 0, 0, 0], ["C", "2i", "2/3", "1/3", 0.2617], ["S", "1d", "1/3", "2/3", 0.5]], "relaxed_in": "r²SCAN", "before_relaxation": {"source": "a calculated one from the Open Quantum Materials Database", "space_group": "P-6m2", "cell": {"a": 2.997, "c": 11.308}, "sites": [["Cr", "2g", 0, 0, 0.3505], ["Cr", "2h", "1/3", "2/3", 0.1747], ["Ge", "1a", 0, 0, 0], ["C", "2i", "2/3", "1/3", 0.2595], ["S", "1d", "1/3", "2/3", 0.5]]}}, "notes_on_the_results": {"notes": ["Through its 3 C and 3 S, Cr1 shares a face with 1 Cr, edges with 9 Cr, and corners with 9 Cr (Cr–C/S–Cr 137 to 178°). Through its 3 C, Cr2 shares edges with 3 Cr, and corners with 9 Cr (Cr–C–Cr 99 to 178°). That count leaves out Ge.", "The formation energy is relative to antiferromagnetic bcc Cr, diamond Ge, graphite and orthorhombic S₈.", "The magnetic order is undecided, since the lowest states are too close to rank with confidence."]}, "run_times": {"relaxation_and_ground_state": ["The learned potential PET-OMat, first guess at the structure, which DFT may not use (8 atoms): 9 s on 4 vCPUs (AMD EPYC).", "r²SCAN single point, 20 runs: from 8 s (8 atoms, 432 k-points, light settings) to 40 s (8 atoms, 1,280 k-points, spin-polarised) on 4 vCPUs, summing to 6.2 min.", "r²SCAN single point, 10 runs (16 atoms, spin-polarised): from 9 s (216 k-points, light settings) to 19 s (768 k-points) on 16 vCPUs, summing to 2.1 min.", "r²SCAN relaxation, with its SCF unconverged (8 atoms, 588 k-points, spin-polarised, 1 step): 86 s on 16 vCPUs (AMD EPYC).", "r²SCAN relaxation (8 atoms, 588 k-points, spin-polarised, 10 steps): 3.8 min on 16 vCPUs (AMD EPYC).", "r²SCAN relaxation, 4 runs (spin-polarised): from 15 s (8 atoms, 576 k-points, 6 steps) to 24 s (16 atoms, 192 k-points, 8 steps) on 16 vCPUs (AMD EPYC), summing to 73 s.", "r²SCAN single point with band energies (16 atoms, 768 k-points, bands at 116 k-points, spin-polarised): 32 s on 16 vCPUs (AMD EPYC).", "Together these used 2.8 vCPU-hours."]}}